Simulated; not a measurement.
{"material": "amorphous Ta₇₁Nb₂₁La₈ oxide", "family": "optical oxide films and glasses", "design": {"base": "Ta", "second": "Nb", "second_percent": 21, "third": "La", "third_percent": 8, "fourth": null, "fourth_percent": 0}, "nominal_atomic_percent": {"La": 2.34, "Nb": 6.14, "O": 70.76, "Ta": 20.76}, "method": "One cell of this glass, which learned potentials quenched from the melt and DFT then relaxed. One cell's values scatter about the glass's. Springs kept the hot anions from pairing. So fast a quench leaves more disorder than a real glass has, and the composition may really crystallise or unmix. VASP then calculated the cells in r²SCAN+rVV10 at one k-point, without spin. A cell counts as relaxed if no force is over 0.15 eV/Å. A learned potential proposes how the ions follow a strain or a field, and directions in which it slides are pinned. That can leave one cell's modulus a fifth too high. The moduli are Voigt's averages, an upper bound. Neighbours are counted within 1.32 times the cation's usual distance to its three nearest anions, and their means are over the cations. The mean bond length averages each kind of bond's median. The formation energy is from the elements' crystals and molecules, whose runs had their own cutoff and k-meshes, with no correction. The electrons' responses are plain r²SCAN's. The spectrum is of independent electrons on a finer mesh, with the empty bands raised by HSE06's shift. Tauc's line is fitted where α is 30,000 to 200,000 per cm, and no gap is given where it ends well below the cells' lowest transitions. The index is at 633 nm, from ε∞ in a finite field, with that spectrum's dispersion.", "check_against_measurements": {"summary": "Against measurements on dense films and bulk glasses of oxides and oxynitrides, this method's mean error, and its root-mean-square error in a change, were: density 1% low and 5% (45 cases); Young's modulus 18% low and 21% (29 cases); index 1% high and 3% (34 cases); dielectric constant κ 3% low and 37% (76 cases); Tauc gap 13% low and 23% (31 cases, and 1 with no value). Over amorphous materials of all sorts, they were 1% high and 2% for 50 bond lengths, and 1% high and 13% for 53 coordination numbers. No formation energy or thermal conductivity was compared.", "properties": {"density": {"bar": "met", "least_change_taken_as_resolved": "12%"}, "Young's modulus": {"bar": "missed, with an error in a change of 21% (23% among films), against a bar of 11% and 64% for predicting no change", "least_change_taken_as_resolved": "26%"}, "refractive index": {"bar": "missed, with an error in a change of 4.1% among films, against a bar of 3.5% and 19% for predicting no change", "least_change_taken_as_resolved": "7%"}, "dielectric constant κ": {"bar": "missed, with an error in a change of 37% (45% among films), against a bar of 15% and 90% for predicting no change", "least_change_taken_as_resolved": "57%"}, "Tauc gap": {"bar": "missed, with an error in a change of 23%, against a bar of 9% and 39% for predicting no change", "least_change_taken_as_resolved": "26%"}, "mean bond length": {"bar": "missed, with an error in a change of 2.7% among films, against a bar of 2% and 22% for predicting no change", "least_change_taken_as_resolved": "4%"}, "mean coordination number": {"bar": "missed, with an error in a change of 13% (15% among films), against a bar of 10% and 69% for predicting no change", "least_change_taken_as_resolved": "17%"}}}, "atoms_in_the_cell": {"La": 2, "Nb": 6, "O": 68, "Ta": 20}, "density_g_per_cm3": 7.084, "youngs_modulus_gpa": 97.444, "mean_coordination": 5.821, "mean_bond_length_angstrom": 2.013, "formation_energy_ev_per_atom": -3.049, "static_dielectric_constant": 26.117, "refractive_index": 2.177, "tauc_gap_ev": 4.481, "bulk_modulus_gpa": 69.014, "shear_modulus_gpa": 38.525, "electronic_dielectric_constant": 4.527, "hse06_gap_between_levels_at_gamma_ev": 4.634, "failures": [], "structure_from_the_learned_potential": {"cubic_cell_side_angstrom": 11.165, "positions_angstrom": {"La": [[10.305, 11.102, 0.945], [3.992, 10.497, 7.57]], "Nb": [[2.807, 1.215, 0.119], [6.843, 6.284, 2.478], [7.525, 5.748, 9.14], [1.089, 7.541, 1.703], [6.048, 7.552, 6.609], [2.637, 5.956, 9.327]], "O": [[4.33, 8.315, 6.608], [2.222, 1.803, 9.632], [9.06, 9.345, 9.016], [10.512, 0.585, 7.139], [5.658, 7.908, 2.722], [0.157, 8.332, 8.582], [4.854, 6.124, 5.531], [3.372, 4.211, 8.892], [8.614, 3.877, 8.159], [5.31, 10.308, 3.597], [2.081, 5.852, 2.01], [4.016, 4.417, 3.303], [6.771, 8.332, 5.166], [6.048, 9.23, 7.98], [6.156, 5.888, 7.906], [2.862, 8.094, 1.234], [10.915, 6.448, 0.888], [3.619, 5.855, 10.9], [8.442, 10.447, 4.302], [2.803, 6.327, 7.476], [7.338, 10.58, 1.819], [3.672, 3.781, 6.071], [11.157, 11.015, 9.93], [0.316, 3.651, 1.923], [0.718, 8.505, 3.232], [2.792, 10.325, 2.881], [10.926, 2.62, 9.055], [3.279, 8.065, 4.028], [8.073, 7.934, 2.795], [8.263, 5.7, 1.459], [5.471, 5.532, 1.455], [1.772, 1.836, 7.126], [2.585, 7.971, 9.602], [0.497, 10.741, 4.921], [10.408, 6.847, 6.167], [8.748, 1.626, 5.708], [0.436, 8.915, 0.397], [3.174, 3.215, 0.794], [7.156, 4.359, 10.288], [9.085, 4.55, 5.39], [6.486, 3.577, 6.117], [9.762, 4.259, 10.832], [6.621, 2.068, 0.749], [0.906, 5.388, 9.673], [3.297, 10.839, 5.292], [1.154, 1.207, 1.352], [1.837, 10.527, 8.327], [10.42, 5.636, 3.46], [7.142, 7.324, 10.214], [9.439, 6.17, 8.836], [0.342, 3.387, 4.604], [9.682, 9.511, 6.311], [4.597, 0.847, 10.462], [10.413, 1.031, 3.388], [4.356, 0.972, 1.826], [5.119, 2.169, 4.353], [4.96, 9.763, 0.877], [4.596, 1.567, 7.672], [6.619, 5.123, 3.896], [2.429, 10.587, 10.932], [8.87, 3.324, 1.96], [2.423, 1.758, 3.708], [0.014, 4.534, 7.158], [9.1, 1.486, 10.984], [1.841, 8.5, 6.058], [6.917, 10.562, 10.327], [7.862, 7.631, 7.598], [1.653, 5.86, 5.024]], "Ta": [[3.28, 2.812, 7.634], [8.264, 3.304, 6.39], [9.818, 8.054, 7.469], [4.108, 8.971, 2.31], [4.058, 0.769, 3.709], [0.675, 2.228, 3.111], [10.531, 4.469, 8.969], [5.078, 4.127, 4.802], [10.093, 4.968, 1.731], [7.153, 9.454, 3.345], [11.039, 5.162, 5.287], [3.037, 6.954, 5.705], [0.56, 0.996, 8.468], [1.294, 9.327, 9.812], [8.213, 3.013, 0.275], [1.921, 9.601, 4.544], [3.596, 4.882, 1.423], [5.894, 0.313, 0.553], [7.325, 9.025, 9.353], [9.856, 0.04, 5.35]]}}, "structure_relaxed_by_dft": {"cubic_cell_side_angstrom": 10.912, "positions_angstrom": {"La": [[9.803, 10.866, 0.758], [4.122, 10.238, 8.407]], "Nb": [[2.799, 1.276, 0.144], [6.667, 5.881, 2.337], [7.423, 5.264, 9.062], [0.912, 7.577, 1.751], [5.798, 7.474, 6.522], [2.67, 5.974, 9.215]], "O": [[4.221, 8.392, 6.373], [2.368, 1.818, 9.273], [8.969, 8.796, 9.224], [9.88, 1.334, 6.793], [5.503, 7.587, 2.538], [0.265, 8.026, 8.282], [4.78, 6.067, 5.517], [3.541, 4.286, 8.824], [8.494, 3.645, 8.035], [5.32, 10.13, 3.249], [1.924, 6.056, 2.234], [3.778, 4.435, 3.425], [6.605, 8.233, 4.998], [5.464, 8.264, 8.436], [6.278, 5.751, 7.745], [2.617, 8.152, 1.147], [10.578, 6.458, 0.775], [3.372, 5.931, 0.034], [8.586, 9.78, 3.961], [2.8, 6.276, 7.341], [7.411, 10.045, 1.534], [3.622, 3.799, 6.11], [10.824, 10.876, 9.499], [0.806, 3.882, 1.71], [0.558, 8.635, 3.249], [2.705, 10.171, 2.819], [10.887, 2.635, 8.996], [3.221, 7.959, 3.923], [7.937, 7.42, 2.534], [8.01, 4.735, 1.618], [5.222, 5.129, 1.463], [1.717, 2.066, 6.861], [2.608, 7.982, 9.335], [0.602, 10.81, 5.199], [9.886, 6.747, 5.877], [8.06, 1.269, 5.165], [0.314, 8.932, 0.334], [3.119, 3.168, 0.718], [6.77, 3.853, 10.115], [8.888, 4.107, 5.248], [6.405, 3.379, 6.12], [9.343, 4.359, 10.471], [6.653, 1.848, 1.348], [0.939, 5.353, 9.486], [3.32, 10.732, 5.166], [1.103, 1.209, 1.078], [1.715, 10.405, 7.922], [10.085, 5.561, 3.242], [7.116, 6.781, 10.27], [9.152, 6.062, 8.429], [0.246, 3.332, 4.304], [9.559, 9.562, 6.389], [4.728, 0.966, 10.186], [10.245, 0.806, 3.254], [4.191, 0.907, 1.636], [5.048, 2.192, 4.187], [4.879, 9.43, 0.675], [4.575, 1.47, 7.509], [6.469, 5.039, 3.932], [2.547, 10.388, 10.415], [9.535, 2.73, 1.661], [2.326, 1.801, 3.423], [0.052, 4.499, 6.92], [8.532, 1.43, 10.378], [1.651, 8.3, 5.914], [6.641, 10.256, 9.88], [7.564, 8.043, 7.449], [1.53, 5.745, 4.912]], "Ta": [[3.302, 2.743, 7.692], [8.16, 2.842, 6.296], [9.563, 7.934, 7.346], [3.991, 8.779, 2.236], [3.945, 0.782, 3.63], [0.565, 2.249, 2.827], [10.368, 4.417, 8.694], [4.989, 4.018, 4.862], [10.045, 4.804, 1.495], [7.079, 8.964, 3.186], [10.639, 5.128, 5.069], [2.903, 6.854, 5.569], [0.492, 1.108, 7.969], [1.152, 9.253, 9.487], [7.954, 2.852, 0.424], [1.839, 9.578, 4.562], [3.282, 4.79, 1.592], [5.843, 0.195, 0.614], [7.151, 8.505, 9.387], [9.564, 0.085, 5.05]]}}, "run_times": ["melt and quench on the learned potential PET-MAD-S 1.6 (with VASP's single points, to correct its pressure), 6 runs (96 to 102 atoms): 6,714 to 12,740 s each on 4 vCPUs (AMD EPYC).", "r²SCAN+rVV10 relaxation in VASP, 6 runs (96 to 102 atoms): 1,223 to 3,058 s each on 16 vCPUs (AMD EPYC, Intel Xeon).", "r²SCAN response to a field in VASP, 4 runs (96 to 102 atoms): 2,504 to 6,392 s each on 16 vCPUs (AMD EPYC, Intel Xeon).", "r²SCAN+rVV10 force constants in VASP, 4 runs (96 to 102 atoms): 564 to 1,455 s each on 16 vCPUs (AMD EPYC, Intel Xeon).", "r²SCAN+rVV10 elastic constants in VASP, 5 runs (96 to 102 atoms): 1,290 to 1,812 s each on 16 vCPUs (AMD EPYC, Intel Xeon).", "HSE06 levels in VASP, 4 runs (96 to 102 atoms): 293 to 440 s each on 16 vCPUs (AMD EPYC, Intel Xeon).", "r²SCAN optical spectrum in VASP, 4 runs (96 to 102 atoms): 567 to 1,364 s each on 16 vCPUs (AMD EPYC, Intel Xeon).", "r²SCAN response to a field in VASP (again, by damped steps, as the Born charges had missed their sum rule) (102 atoms): 5,644 s on 16 vCPUs (AMD EPYC).", "r²SCAN+rVV10 elastic constants in VASP, with no result: 1,855 s on 16 vCPUs (AMD EPYC)."]}